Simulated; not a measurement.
{"formula": "BaSO4", "space_group": "Pnma", "property": "relaxed structure and ground state", "method": {"name": "r²SCAN+D4", "program": "dft", "in_general": "The crystal is relaxed with density functional theory in a plane-wave PAW code, using r²SCAN+D4, with spin. That is r²SCAN, a meta-GGA functional, with the D4 correction for dispersion forces. DFT starts from a learned potential's guess (PET-MAD or PET-OMat) where that lies near the starting structure, and from the starting structure too where the guess goes far. A few collinear magnetic orders are tried wherever a moment survives, and the relaxation keeps the starting symmetry unless such an order lowers it. All this is at 0 K, for perfectly ordered crystals, without zero-point energy, spin–orbit coupling or a Hubbard U. D4 adds an attraction between pairs of atoms, whose strength goes by their elements, their numbers of neighbours and their estimated charges, and a term for triples. For many elements the pairs' strength can change abruptly with the number of neighbours, which put steps of up to 40 meV per atom in the energies of their measured crystals as we scaled the cells. Such steps turned up with Be, Na, Mg, K, Ca, Cr, Mn, Fe, Co, Ni, Rb, Sr, Tc, Ru, Pd, In, Sn, Cs, Ba, Eu, Re, Os, Tl and Pb, though seldom with some of them. Smaller ones, of up to about 7 meV per atom, also turned up with some of the other elements, most often Mo and W."}, "notes": ["The dispersion term of r²SCAN+D4 can change abruptly with an atom's number of neighbours. As we scaled measured crystals' cells, this put steps of up to 10 meV per atom in the energies of some with Ba. We didn't check this crystal or its elements' references for such a step. One could make its cell and energy wrong."], "structure": {"cell": {"a": 8.872, "b": 5.428, "c": 7.147}, "sites": [["Ba", "4c", 0.184, 0.25, 0.1583], ["S", "4c", 0.0641, 0.25, 0.6907], ["O", "4c", 0.1868, 0.25, 0.5506], ["O", "4c", 0.414, 0.25, 0.8955], ["O", "8d", 0.0809, 0.0282, 0.8121]], "relaxed_in": "r²SCAN+D4", "starting_structure": "a measured one from the Crystallography Open Database", "before_relaxation": {"space_group": "Pnma", "cell": {"a": 8.881, "b": 5.454, "c": 7.157}, "sites": [["Ba", "4c", 0.1845, 0.25, 0.1584], ["S", "4c", 0.0625, 0.25, 0.691], ["O", "4c", 0.1824, 0.25, 0.5501], ["O", "4c", 0.412, 0.25, 0.8927], ["O", "8d", 0.0806, 0.0301, 0.8111]]}}, "values": {"volume_Å3_per_atom": 14.34, "density_g_per_cm3": 4.5, "formation_energy_eV_per_atom": -2.497, "band_gap_eV": 7.09, "least_direct_gap_eV": 7.14, "magnetic_order": "none"}, "measured": ["Measured at 293 K: a = 8.881 Å, b = 5.454 Å and c = 7.157 Å (Paulsen et al., Zeitschrift für Kristallographie - New Crystal Structures, 2023; COD 8107510). The relaxed volume is 0.7% smaller. In the measured cell, the relaxed fractional coordinates put every atom within 0.04 Å of its measured place."], "notes_on_the_results": {"notes": ["Relaxed BaSO₄: space group Pnma, 24 atoms in the primitive cell, 14.34 Å³ per atom, 4.50 g/cm³", "Neighbours: Ba has 12 O at 2.77 to 3.32 Å. S has 4 O (1 at 1.47, 1 at 1.48 and 2 at 1.49 Å). O1 has 1 S at 1.48 Å and 3 Ba (1 at 2.80 and 2 at 3.04 Å). O2 has 1 S at 1.47 Å and 3 Ba (1 at 2.77 and 2 at 3.32 Å). O3 has 1 S at 1.49 Å and 3 Ba (2 at 2.80 and 1 at 2.90 Å). The shortest Ba–S distance is 3.51 Å.", "Formation energy: −2.497 eV per atom, from bcc Ba (space group Im-3m), orthorhombic S₈ (space group Fddd) and O₂ molecules.", "Magnetism: no moments survive from a start with parallel spins.", "Band gap (r²SCAN+D4): 7.09 eV, indirect, from a point near k = (0, 0, 0.33) to Γ. At their nearest, the two edges' k-points lie 0.29 Å⁻¹ apart. The least direct gap is 7.14 eV, at Γ. Here k is in the reciprocal axes of the conventional cell."]}, "run_times": {"this_calculation": ["The learned potential PET-MAD, first guess at the structure, which DFT may not use (24 atoms): 11 s on 4 vCPUs (Intel Xeon).", "r²SCAN+D4 single point (24 atoms, 36 k-points, spin-polarised): 37 s on 4 vCPUs (AMD EPYC).", "r²SCAN+D4 single point (24 atoms, 120 k-points): 6 s on 16 vCPUs (AMD EPYC).", "r²SCAN+D4 relaxation (24 atoms, 36 k-points, 7 steps): 21 s on 16 vCPUs (AMD EPYC).", "r²SCAN+D4 single point with band energies (24 atoms, 36 k-points, bands at 56 k-points): 7 s on 16 vCPUs (AMD EPYC).", "r²SCAN+D4 single point with band energies, 2 runs (24 atoms, 36 k-points): 11 s (bands at 13 k-points) and 14 s (bands at 12 k-points) on 4 vCPUs (AMD EPYC).", "Together these used 14 vCPU-minutes."]}}